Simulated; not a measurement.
{"molecule": "TeCl", "what": "The cross section and rate for the ionisation of tellurium monochloride by electrons, with its polarisability, in the gas", "formula": "ClTe", "about": "Each species is calculated as one molecule in vacuum, in its lowest form found. Molecules are chosen to fill series, and some have never been made.", "series": ["The ions of MCl, in the gas", "The ions of TeX, in the gas", "The ions of TeOₙCl, in the gas", "The ions of TeClₙ, in the gas"], "method": {"structure": "The lowest form found of the neutral, a doublet, from starts that the learned potential OrbMol-v2 proposed. It was relaxed in ωB97X-D3(BJ), in PySCF.", "cross_section": "The binary-encounter-Bethe (BEB) model of Kim and Rudd (Phys. Rev. A 50, 3954), a formula with no fitted constant, on the binding and kinetic energies of Hartree–Fock orbitals from PySCF 2.15.1. Those are in def2-TZVP. The level with the largest share (93%) of the orbital that ωB97X-D3(BJ)'s ion lacks is moved to ωB97M-V's vertical ionisation energy, as is any that lies above that, and the others keep Hartree–Fock's energies, which are often too deep. The rates depend strongly on those levels, so they're rougher than the peak. It's the total over all the ions that a collision gives, but leaves out excitation followed by autoionisation. Orbitals of like energies are listed together. Atoms beyond Ne have that basis uncontracted, and SBKJC core potentials, after Huo and Kim (Chem. Phys. Lett. 319, 576). Ionisation from those cores is left out.", "on_G₀W₀'s_levels": "The same sum, on ωB97X-D3(BJ)'s orbitals in that basis, with their binding energies from PySCF's G₀W₀ (density-fitted, by analytic continuation), and with no level moved. Each estimates a band of the photoelectron spectrum, without spin–orbit coupling, though beyond about 20 eV a real band often breaks up into satellites. Levels that DFT puts deeper than 40 eV only keep DFT's energies, and are marked so. A level's make-up is Löwdin's, in the free atoms' orbitals. Each spin has levels of its own, which only roughly stand for the ion's multiplets.", "dipole_and_polarisability": "ωB97M-V without its VV10 term, in PySCF, with all electrons in x2c-TZVPPall and diffuse functions. The polarisability is the electronic part alone, from the dipole in small static fields."}, "checks_against_measurements": ["On 13 measured peak cross sections of main-group molecules (etchants, CO2 and halides of Si, Ga, Ge and Sn), BEB on Hartree–Fock's levels is off by a mean of 1.54 Å² (20.6%), and it misses the limits that were set beforehand (20% in values, 50% in their differences, and 85% of those with the right sign). Its mean signed error is -9.8%, and its largest is 3.71 Å². Its differences between related molecules are 38% off, and 10 of the 11 that are clearly not zero have the right sign. On those 13, BEB on G₀W₀'s levels is off by 22.7%, and misses the limits too. On 7 more (alcohols, oxides of nitrogen and C2H2), which are too few to judge, the two are off by 12.5% and 20.6%, or 16.1% and 19.5% with a rough value for SiMe4.", "The rates, and the cross sections away from the peak, aren't checked.", "On 240 measured photoelectron bands up to 20 eV, of 50 small closed-shell molecules with no metal (matched in order), G₀W₀ is off by a mean of 0.24 eV (1.6%) and at most 1.0 eV, which passes the limit of 3% that was set beforehand. On 58 measured first bands of closed shells, many with heavy atoms, G₀W₀ is off by a mean of 0.15 eV (1.3%) and at most 0.5 eV, which passes the limit of 3% that was set beforehand. Radicals' aren't checked.", "On 16 measured polarisabilities (of hydrides, halides, three metallocenes and OsO4), ωB97M-V is off by a mean of 0.31 Å³ (3.6%), which passes the limit of 6% that was set beforehand, as do its trends. It had no case like this one, so this counts as unchecked."], "vertical_ionisation_energy_eV": {"ωB97M-V": 8.94, "PBE0-D3(BJ)": 8.88, "r²SCAN-D4": 8.81, "B2GP-PLYP-D3(BJ)": 8.84, "CCSD(T)": 8.87}, "Hartree–Fock_orbitals_[binding_eV,kinetic_eV,electrons]": [[8.6, 13.7, 1, "moved to the ionisation energy"], [9.0, 14.1, 1], [10.3, 15.7, 1], [12.8, 21.6, 1], [13.4, 20.5, 3], [13.7, 19.8, 2], [20.3, 12.0, 1], [22.3, 11.6, 1], [29.9, 13.5, 2]], "BEB_cross_section_Å²": {"10 eV": 0.284, "12 eV": 0.959, "15 eV": 2.24, "20 eV": 4.33, "30 eV": 6.75, "50 eV": 8.22, "70 eV": 8.2, "100 eV": 7.57, "200 eV": 5.56, "500 eV": 3.08, "1000 eV": 1.82}, "its_peak": {"eV": 58, "Å²": 8.29}, "BEB_rate_coefficient_for_Maxwellian_electrons_m³_per_s": {"kT = 2 eV": {"value": 4.6e-16, "with_the_methods'_highest_and_lowest_ionisation_energies": [4.6e-16, 4.8e-16]}, "kT = 3 eV": {"value": 3.1e-15, "with_the_methods'_highest_and_lowest_ionisation_energies": [3.1e-15, 3.1e-15]}, "kT = 5 eV": {"value": 1.7e-14, "with_the_methods'_highest_and_lowest_ionisation_energies": [1.7e-14, 1.7e-14]}, "kT = 10 eV": {"value": 7.2e-14, "with_the_methods'_highest_and_lowest_ionisation_energies": [7.2e-14, 7.2e-14]}}, "on_G₀W₀'s_levels": {"G₀W₀_levels_[binding_eV,kinetic_eV,electrons,make-up]": [[8.5, 14.3, 1, "86% Te 5p"], [8.9, 14.7, 1, "85% Te 5p"], [9.8, 15.8, 1, "79% Te 5p, 21% Cl 3p"], [12.2, 21.3, 1, "91% Cl 3p"], [12.5, 20.7, 2, "86% Cl 3p"], [12.8, 19.9, 1, "79% Cl 3p, 20% Te 5p"], [13.3, 19.9, 2, "60% Cl 3p, 26% Te 5p"], [19.0, 12.1, 1, "76% Te 5s"], [19.9, 12.0, 1, "77% Te 5s"], [25.6, 13.4, 2, "82% Cl 3s"]], "BEB_cross_section_Å²": {"10 eV": 0.393, "12 eV": 1.15, "15 eV": 2.69, "20 eV": 4.92, "30 eV": 7.54, "50 eV": 9.03, "70 eV": 8.93, "100 eV": 8.2, "200 eV": 5.99, "500 eV": 3.29, "1000 eV": 1.94}, "its_peak": {"eV": 56, "Å²": 9.08}, "BEB_rate_coefficient_for_Maxwellian_electrons_m³_per_s": {"kT = 2 eV": 5.7e-16, "kT = 3 eV": 3.7e-15, "kT = 5 eV": 1.9e-14, "kT = 10 eV": 8.1e-14}, "agreement": "Its first level, at 8.54 eV, is 2% below ωB97M-V's vertical ionisation energy without its spin–orbit shift. Its peak is 9% above that on Hartree–Fock's levels, and its rate at kT = 3 eV is 20% above theirs."}, "in_ωB97M-V": {"dipole_moment_D": 1.47, "mean_polarisability_Å³": 7.99}, "atoms_in_ωB97X-D3(BJ)_Å": "Te 0.000 0.000 0.000; Cl -0.024 -2.102 0.940", "run_times": ["ωB97X-D3(BJ) relaxations of a neutral species, with its vibrations, and its single points in four functionals and with spin–orbit coupling, and its ions at that structure, its Hartree–Fock orbitals and its dipole in small fields, in PySCF (2 atoms): 106 s on 4 vCPUs (AMD EPYC).", "ωB97X-D3(BJ) single points of a neutral and its cation, with the neutral's Hartree–Fock orbitals and G0W0 levels, in PySCF (2 atoms): 33 s on 4 vCPUs (Intel Xeon)."]}